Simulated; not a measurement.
{"formula": "Ru2TiSn", "space_group": "Fm-3m", "property": "doping limits", "method": {"name": "r²SCAN supercells of the charged native defects, at one k-point, corrected for their size, and set against HSE06's band edges", "program": "VASP 6.6.1, with our DFT code for the band edges and the permittivity, and pydefect 0.10.1 for the correction", "known_error": "Where two crystals' limits differed by 0.75 eV or more, the one with the lower value had reached the higher measured carrier density in 26 of 26 p-type pairs, mostly against three oxides, and 36 of 47 n-type ones, and in wide gaps the limits can be too hopeful by 0.7 eV or more."}, "notes": ["A limit is the Fermi level at which the first of these native defects costs nothing, and says nothing of whether a dopant dissolves or is shallow.", "The remaining notes are on the crystal's structure and ground state.", "In an intermetallic compound, boride, carbide or silicide of a transition metal, the gap in r²SCAN can be too wide as well as too narrow."], "structure": {"cell": {"a": 6.252}, "sites": [["Ru", "8c", 0.25, 0.25, 0.25], ["Ti", "4a", 0, 0, 0], ["Sn", "4b", 0.5, 0.5, 0.5]], "relaxed_in": "r²SCAN", "starting_structure": "a calculated one from the Materials Cloud three-dimensional crystals database, as copied in the data set Massive Atomic Diversity"}, "values": {"host_band_gap_eV": 0.67, "p_type_limit_above_valence_band_eV": -1.83, "n_type_limit_below_conduction_band_eV": 0.21, "growth_for_these_limits": "the best for each doping"}, "ground_state": {"method": "r²SCAN", "program": "our DFT code", "energy_above_hull_meV_per_atom": 0, "magnetic_order": "none"}, "notes_on_the_results": {"notes": ["The limits are from vacancies of Ru, Ti and Sn; interstitial Ru, Ti and Sn; the antisites Ru on Ti, Ru on Sn, Ti on Ru, Ti on Sn, Sn on Ru and Sn on Ti. Net charges are in brackets, with any spin. The elements' usual charges are no guide here, so each is taken with its electrons paired at growing charges of both signs, up to one that is too great for it, and beyond 4 only as far as its ions' full charges lead. Unpaired electrons are tried where one of those states has a level for them. A listed state needn't be the defect's stable one anywhere in the gap, and at a high charge may include carriers that the host traps beside it. A defect that rebuilds its bonds in a way that wasn't calculated may cost less, which would make a limit too hopeful. The supercell has 52 atoms, and its images lie 9.9 Å apart. There, at one mean-value k-point, away from Γ, VASP relaxed 123 defect structures with PBEsol, and then, with r²SCAN, each defect's best at each charge that it held. A relaxation stops, often at its first step in the second functional, once it is predicted to gain under 4 meV more in the first or 8 meV in the second, and that gain is counted. One that runs out of steps may have up to 50 meV left. The size correction (after Kumagai and Oba) uses a static permittivity of 58, from our DFT code's perturbation theory with r²SCAN. That functional gives this crystal a direct gap of only 0.23 eV, so the permittivity is a rough one, from a coarse k-mesh that avoids the points of high symmetry.", "Aligned by the mean electrostatic potential, HSE06's valence-band top lies 0.22 eV below r²SCAN's, and its conduction-band bottom 0.29 eV above r²SCAN's, whose gap is 0.16 eV with the supercell's settings. These values leave out spin–orbit coupling, which hardly changes the ground state's gap. The chemical potentials are bounded by the crystal's competing phases, calculated in our DFT code with r²SCAN at 0 K. Any lower form of its own formula is ignored.", "p-type limit: −1.83 eV, counted from the valence-band top into the gap, and so inside the band. Only with the Fermi level there would Ti on Ru (2+) and Ru on Sn (2+, spin 1) cost nothing. This is in the growth that favours p-type doping most, with chemical potentials, counted from the elements at 0 K, of −0.43 eV for Ru, −1.68 eV for Ti and −0.05 eV for Sn, in equilibrium with solid Ru₃Sn₇ from the Materials Project.", "In that growth, with the Fermi level at the valence-band top, the formation energies, in the order in which the donors would pin it, are 3.67 eV for Ti on Ru (2+), 3.67 eV for Ru on Sn (2+, spin 1), 3.83 eV for Sn on Ru (2+), 2.49 eV for Ru on Ti (+, spin 1/2), 10.97 eV for interstitial Ti (4+), 12.01 eV for interstitial Sn (4+), 3.23 eV for Ti on Ru (+, spin 1/2), 3.33 eV for Ru on Sn (+, spin 1/2), 10.37 eV for interstitial Ti (3+, spin 1/2), 3.93 eV for Sn on Ru (+, spin 1/2), 9.69 eV for interstitial Ti (2+, spin 1), 10.87 eV for interstitial Sn (2+) and 9.19 eV for interstitial Ti (+, spin 1/2). Where a defect costs more at a greater charge, by these energies it never takes that charge with the Fermi level in the gap. Ti on Ru (2+) has 4 Sn at 2.75 to 2.79 Å, 4 Ti at 2.79 Å and 6 Ru at 3.03 to 3.11 Å, where Ru had 4 Ti at 2.71 Å, 4 Sn at 2.71 Å and 6 Ru at 3.13 Å.", "n-type limit: 0.21 eV, counted from the conduction-band bottom into the gap. With the Fermi level there, the Ru vacancy (2−) and the Ti vacancy (4−) cost nothing. By HSE06's edges that is too near the edge to tell whether n-type doping is hindered. This is in the growth that favours n-type doping most, with chemical potentials, counted from the elements at 0 K, of 0.00 eV for Ru, −1.71 eV for Ti and −0.88 eV for Sn, in equilibrium with elemental Ru.", "In that growth, with the Fermi level at the conduction-band bottom, the formation energies, in the order in which the acceptors would pin it, are −0.41 eV for the Ru vacancy (2−), −0.83 eV for the Ti vacancy (4−), −0.43 eV for the Sn vacancy (4−), −0.31 eV for Ru on Sn (5−, spin 1/2), −0.16 eV for Ru on Sn (4−), −0.05 eV for Ru on Sn (3−, spin 3/2), 0.59 eV for Ru on Sn (2−, spin 2), 1.57 eV for Ti on Ru (4−), 1.72 eV for Ti on Ru (3−, spin 1/2), 2.35 eV for Ru on Ti (4−), 2.07 eV for Ru on Ti (3−, spin 1/2), 1.86 eV for Ru on Ti (2−, spin 1), 1.90 eV for Ti on Ru (2−, spin 1), 1.27 eV for Ru on Sn (−, spin 1/2), 1.82 eV for Ru on Ti (−, spin 1/2), 7.33 eV for interstitial Ru (4−), 2.11 eV for Ti on Ru (−, spin 3/2), 9.29 eV for interstitial Sn (4−), 9.40 eV for interstitial Ti (3−, spin 1/2), 9.85 eV for interstitial Sn (3−, spin 1/2), 7.24 eV for interstitial Ru (2−), 8.60 eV for interstitial Ti (2−, spin 1), 10.45 eV for interstitial Sn (2−), 7.36 eV for interstitial Ru (−, spin 1/2) and 8.64 eV for interstitial Ti (−, spin 1/2). Where a defect costs more at a greater charge, by these energies it never takes that charge with the Fermi level in the gap. Around the Ru vacancy (2−), its 4 nearest Ti (at first 2.71 Å away) move by under 0.05 Å on average, its 4 nearest Sn (at first 2.71 Å away) move about 0.2 Å inwards, and its 6 nearest Ru (at first 3.13 Å away) move about 0.05 Å outwards.", "The Ru vacancy (2+), the Ru vacancy (+), the Ti vacancy (2+), the Ti vacancy (+), the Sn vacancy (2+), the Sn vacancy (+), interstitial Ru (2+), interstitial Ru (+), interstitial Sn (3+), Ru on Ti (2+), Ru on Sn (4+), Ru on Sn (3+), Ti on Ru (4+), Ti on Ru (3+), Ti on Sn (2+), Ti on Sn (+), Sn on Ru (4+), Sn on Ru (3+), Sn on Ti (2+), Sn on Ti (+), the Ti vacancy (2−) and the Sn vacancy (2−) are left out, since each doesn't hold that charge here, and takes electrons from the valence band or from distant atoms. The Ru vacancy (4−), the Ru vacancy (3−), interstitial Ru (3−), interstitial Ti (4−), Ti on Sn (2−), Ti on Sn (−), Sn on Ru (2−), Sn on Ru (−), Sn on Ti (2−) and Sn on Ti (−) are left out, since each doesn't hold that charge here, and gives electrons to the conduction band or to distant atoms. Whether a defect holds a charge was tested only in PBEsol or r²SCAN, so a state that is left out might be held with the Fermi level between r²SCAN's band edge and HSE06's. Both limits lie beyond r²SCAN's own band edges, so such a state could pin the Fermi level sooner. A hole or an electron in a wide orbital that is made of a band's own states is taken to move with that band's edge from r²SCAN to HSE06. The formation energies above include that change, which is 0.22 eV for interstitial Ti (2+, spin 1), 0.88 eV for interstitial Ti (4+), 0.66 eV for interstitial Ti (3+, spin 1/2), 0.44 eV for interstitial Sn (4+), 0.22 eV for Ru on Sn (2+, spin 1), 0.44 eV for Ti on Ru (2+), 0.44 eV for Ti on Ru (+, spin 1/2), 1.17 eV for interstitial Ru (4−), 0.29 eV for interstitial Ru (−, spin 1/2), 0.29 eV for interstitial Ti (2−, spin 1), 0.29 eV for interstitial Ti (3−, spin 1/2), 0.58 eV for Ru on Ti (2−, spin 1), 1.17 eV for Ru on Ti (4−), 0.29 eV for Ru on Ti (−, spin 1/2), 0.88 eV for Ru on Ti (3−, spin 1/2) and 0.29 eV for Ru on Sn (5−, spin 1/2). Far inside a band, a charge state that wasn't calculated can form first. So may one that the defect doesn't hold at the band's edge. Such a limit can therefore be too hopeful, by up to about 1 eV."]}, "run_times": {"this_property": ["Our DFT code, r²SCAN single point (4 atoms, 5×5×5 k-mesh): 4 s on 4 vCPUs (Intel Xeon Platinum 8259CL).", "Our DFT code, HSE06 single point (4 atoms, 6×6×6 k-mesh): 9 s on 16 vCPUs (AMD EPYC).", "Our DFT code, HSE06 single point with band energies (4 atoms, 6×6×6 k-mesh, bands at 2 k-points): 22 s on 16 vCPUs (AMD EPYC).", "Our DFT code, r²SCAN single point with band energies (4 atoms, 7×7×7 k-mesh, bands at 4 k-points): 4 s on 4 vCPUs (AMD EPYC).", "Our DFT code, r²SCAN DFPT permittivity and Born charges with their ground state (4 atoms, 5×5×5 k-mesh): 42 s on 4 vCPUs (AMD EPYC).", "Our DFT code, r²SCAN DFPT Γ-point phonons with their ground state (4 atoms, 5×5×5 k-mesh): 69 s on 4 vCPUs (AMD EPYC).", "pydefect, finite-size charge corrections, 175 runs: 1 to 4 s each on 4 vCPUs, summing to 6.6 min.", "Its runs, timed or not, include those on the perfect crystal, and any on an element, but not those behind its hull of competing phases."]}}